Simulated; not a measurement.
{"formula": "Rb2Hg(SeO3)2", "space_group": "R-3m", "property": "lattice thermal conductivity", "of": {"temperature_K": 600}, "method": {"name": "the phonons' Boltzmann equation with three-phonon, four-phonon and isotope scattering, and wave-like tunnelling between branches, on forces from r²SCAN", "program": "The DFT code, phono3py 4.13 and FourPhonon 1.3, with our own scripts for the force constants", "known_error": "In our tests near 300 K, some in PBEsol, crystals that were too anharmonic for this method or had imaginary modes came out at 0.3 to 4 times the measured value."}, "notes": ["The crystal is taken as perfectly ordered, and any mixing of its elements on one kind of site, as in a solid solution, would usually lower the conductivity, and greatly if their masses differ widely.", "Wavevectors q are in the reciprocal axes of the conventional cell.", "The values leave out spin–orbit coupling.", "The remaining notes are on the crystal's structure and ground state.", "The gap in r²SCAN is typically 20 to 30% too narrow, by our tests."], "caution": "Some of these results are doubtful; see the notes after them.", "values": {"conductivity_W_per_m_K": null}, "structure": {"cell": {"a": 5.799, "c": 19.912}, "sites": [["Rb", "6c", 0, 0, 0.1975], ["Hg", "3a", 0, 0, 0], ["Se", "6c", 0, 0, 0.3764], ["O", "18h", 0.1532, 0.8468, 0.587]], "relaxed_in": "r²SCAN", "starting_structure": "a calculated one, made by putting other elements into a structure from the Materials Project or the Crystallography Open Database and relaxing it with the learned potential PET-OMat"}, "ground_state": {"method": "r²SCAN", "program": "dft", "energy_above_hull_meV_per_atom": 10, "magnetic_order": "none"}, "notes_on_the_results": {"notes": ["The conductivity isn't settled, since at 600 K the calculated widths of its phonons are on average 27.4% of their frequencies, counting none as over 100%, and we trust this perturbation theory only up to 8%. Without four-phonon scattering, whose calculated rates are unsure once they are so high, the mean width would be 9.5%. The fitted force constants give no imaginary phonon.", "The solution itself came to 0.74 W/(m K), as a mean over directions. That and the figures below may be far off, and count as no values. In our tests, crystals that were too anharmonic mostly came out at 0.4 to 0.9 times their measured conductivities, but CuI at 4 times. The force constants were fitted to the forces in 92 randomly displaced supercells, with Born charges found by perturbation theory with r²SCAN.", "By direction, the solution came to 0.87 W/(m K) in the plane of a and b, and 0.46 along c.", "The heat capacity is 2.22 MJ/(m³ K). In displacements as large as classical thermal motion's, the cubic forces are 26% of the harmonic ones. The strongest bonds set that figure, which says little of a loosely held atom. Over all the modes, most of which carry little heat, the phonons' widths are on average 27.4% of their frequencies, and would be 9.5% without four-phonon scattering. Four-phonon collisions make 36% of the scattering of those that carry the heat.", "Half of the heat is carried by phonons below 38 cm⁻¹, and nine tenths below 216, in a spectrum that reaches 807 and whose widest gap runs from 477 to 684. Half is carried by free paths of over 2.2 nm, in modes that hold 1.2% of the heat capacity. Half is carried by phonons that are faster than 1.8 km/s, and half by those that live longer than 1.3 ps. These medians follow whichever modes still carry the heat, so more scattering can raise them.", "By frequency, in steps of 100 cm⁻¹ from zero, the shares of the heat are 79, 10, 1, 1, 2, 0, 0 and 5%. By branch, counted from the lowest at each wavevector, the first 6 carry 22, 23, 23, 4, 2 and 2%, and the other 27 together 25%.", "These are the 8 modes with the largest shares of the heat on this mesh of 729 wavevectors, each with its number of equivalent wavevectors, its frequency, speed and lifetime, and their joint share: branch 3 at q = (1/9, 0, 0), ×6, 29 cm⁻¹, 3.9 km/s, 3.4 ps, 6.0%; branch 3 at q = (0, 0, 1/3), ×2, 19 cm⁻¹, 3.3 km/s, 11 ps, 3.6%; branch 3 at q = (1/9, 0, 1/3), ×6, 32 cm⁻¹, 3.5 km/s, 3.1 ps, 3.6%; branch 2 at q = (0, 1/9, 1/3), ×6, 18 cm⁻¹, 2.1 km/s, 7.4 ps, 3.0%; branch 1 at q = (1/9, 0, 0), ×6, 11 cm⁻¹, 1.5 km/s, 10 ps, 2.8%; branch 3 at q = (0, 1/9, 1/3), ×6, 32 cm⁻¹, 3.6 km/s, 2.0 ps, 2.4%; branch 2 at q = (1/9, 0, 0), ×6, 13 cm⁻¹, 1.8 km/s, 5.5 ps, 2.1%; branch 2 at q = (1/9, 0, 1/3), ×6, 18 cm⁻¹, 2.1 km/s, 5.0 ps, 2.0%. The modes nearest Γ also stand for the longer waves that the mesh misses, so their shares, and those of the lowest frequencies, depend on the mesh. The four-phonon rates are sampled at random, so the lifetime and share of a mode that is scattered mostly that way can be far off.", "It would be 30% higher without four-phonon scattering, the same with one isotope of each element, and the same by relaxation times. Tunnelling between modes gives 60% of it, or 0.44 W/(m K), which is left out of the shares of the heat above. Our own correction for the longest sound waves, which phono3py's mesh samples poorly, gives 5% of the conductivity. In grains of 100 nm, whose walls scatter every phonon, it is 0.72 W/(m K), or 97% as much. That includes 0.44 W/(m K) of tunnelling, which was calculated again with the walls' scattering added to the modes' widths. Of the heat in those grains, tunnelling aside, half is carried below 40 cm⁻¹ and nine tenths below 330, and the lowest three branches carry 65%. With tunnelling, the conductivity within such a grain is 0.86 W/(m K) along a, 0.86 along b and 0.44 along c. Tunnelling isn't calculated again for the mean values without four-phonon scattering and with one isotope of each element, but is held at 0.44 W/(m K).", "By the fitted force constants, the lowest optical mode at Γ is 65 cm⁻¹, moving the atoms mostly perpendicular to c, with 58% of its kinetic energy on Rb and 41% on Hg; and the lowest mode of the waves that double the cell, at q = (0, 0, 3/2), is 33 cm⁻¹, moving the atoms mostly perpendicular to c, with 60% of its kinetic energy on Hg, 23% on Se and 15% on O. Under 40 cm⁻¹ the fit can be off by tens of cm⁻¹, and can hide a weak instability. A mode can be low because its atoms are heavy, so these shares needn't show which atom is held most loosely.", "At 600 K its phonons are strongly damped. Heat then also shifts their frequencies, which is left out, and can change the value by a third or more.", "A separate calculation of its harmonic spectrum, by frozen waves, found no imaginary mode at its own wavevectors."]}, "run_times": {"this_property": ["Drawing of randomly displaced supercells: 2 s on 4 vCPUs (AMD EPYC).", "r²SCAN single point, 42 runs: from 16 s (55 atoms, 4 k-points) to 37 s (33 atoms, 12 k-points) on 4 vCPUs (Intel Xeon), summing to 19 min.", "r²SCAN single point, 54 runs: from 6 s (55 atoms, 6 k-points) to 26 s (55 atoms, 2×2×2 k-mesh) on 16 vCPUs, summing to 12 min.", "r²SCAN DFPT permittivity and Born charges with their ground state (11 atoms, 108 k-points, further k-points of its own for the field's response): 9 s on 16 vCPUs (AMD EPYC).", "phono3py and FourPhonon, phonon Boltzmann transport with three-phonon scattering and randomly sampled four-phonon processes, after a fit of force constants to given forces (11 atoms, 729 three-phonon q-points): 3.5 min on 16 vCPUs (AMD EPYC).", "Together these used 5.3 vCPU-hours."]}}